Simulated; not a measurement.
{"formula": "Tl2PbGeS4", "space_group": "P2_1/c", "property": "electric field gradients and quadrupole couplings", "method": {"name": "r²SCAN+rVV10", "program": "dft", "known_error": "In our tests on 74 crystals, 83 quadrupole couplings of various elements lay typically 10% from the measured ones, and within 25% four times in five, though small ones can be far off."}, "notes": ["The gradients are for atoms at rest. Vzz is the tensor's principal value of largest size. A coupling is the size of eQVzz/h, for the isotope's tabulated quadrupole moment Q (Stone, IAEA, INDC(NDS)-0833, 2021). A site's number counts its element's sites in the structure's order.", "Spin–orbit coupling is left out, which can move the gradients at and beside Tl and Pb. In our tests it moved some heavy elements' by next to nothing, and Bi's in Bi₂Se₃ by over half.", "We haven't compared a gradient at Tl1, Tl2 and Pb with measurement, so the known error doesn't cover it.", "The remaining notes are on the crystal's structure and ground state.", "The gap in r²SCAN+rVV10 is typically 20 to 30% too narrow, by our tests.", "With spin–orbit coupling a gap in r²SCAN+rVV10 is usually too narrow, so it needn't be nearer the real one than the gap without."], "caution": "Some of these results are doubtful; see the notes after them.", "structure": {"cell": {"a": 10.473, "b": 9.057, "c": 8.906, "beta": 94.06}, "sites": [["Tl", "4e", 0.0544, 0.1909, 0.0635], ["Tl", "4e", 0.2263, 0.6097, 0.9025], ["Pb", "4e", 0.4481, 0.1959, 0.1016], ["Ge", "4e", 0.26, 0.0267, 0.794], ["S", "4e", 0.0778, 0.534, 0.1758], ["S", "4e", 0.2665, 0.2262, 0.3188], ["S", "4e", 0.2939, 0.5616, 0.5255], ["S", "4e", 0.4228, 0.5325, 0.1596]], "relaxed_in": "r²SCAN+rVV10", "starting_structure": "a measured one from the Crystallography Open Database"}, "values": {"sites": {"Tl1": {"Vzz_1e21_V_per_m2": 6.15, "asymmetry": 0.53}, "Tl2": {"Vzz_1e21_V_per_m2": -8.44, "asymmetry": 0.36}, "Pb": {"Vzz_1e21_V_per_m2": -7.54, "asymmetry": 0.42}, "Ge": {"Vzz_1e21_V_per_m2": 3.55, "asymmetry": 0.98, "isotope": "73Ge", "quadrupole_coupling_size_MHz": 16.8, "highest_NQR_line_MHz": 2.57}, "S1": {"Vzz_1e21_V_per_m2": 12.6, "asymmetry": 0.13, "Vzz_axis": "towards a neighbouring Ge", "isotope": "33S", "quadrupole_coupling_size_MHz": 21.2, "highest_NQR_line_MHz": 10.6}, "S2": {"Vzz_1e21_V_per_m2": 9.28, "asymmetry": 0.43, "Vzz_axis": "towards a neighbouring Ge", "isotope": "33S", "quadrupole_coupling_size_MHz": 15.6, "highest_NQR_line_MHz": 8.02}, "S3": {"Vzz_1e21_V_per_m2": 10.5, "asymmetry": 0.46, "Vzz_axis": "towards a neighbouring Ge", "isotope": "33S", "quadrupole_coupling_size_MHz": 17.7, "highest_NQR_line_MHz": 9.13}, "S4": {"Vzz_1e21_V_per_m2": 10.4, "asymmetry": 0.41, "Vzz_axis": "towards a neighbouring Ge", "isotope": "33S", "quadrupole_coupling_size_MHz": 17.4, "highest_NQR_line_MHz": 8.94}}}, "ground_state": {"method": "r²SCAN+rVV10", "program": "dft", "energy_above_hull_meV_per_atom": 0, "magnetic_order": "none"}, "notes_on_the_results": {"notes": ["By Löwdin's projections, S1's p orbital along the axis of Vzz holds 1.30 electrons, and the two across it 1.64 each on average; S3's p orbital along the axis of Vzz holds 1.34 electrons, and the two across it 1.62 each on average; S4's p orbital along the axis of Vzz holds 1.34 electrons, and the two across it 1.63 each on average. These counts move charge from anions to cations, so they compare only between sites with like neighbours, and to about 0.03 electron. In our tests such counts followed large changes of a gradient, but not always those of about 10%.", "Where the asymmetry is near 1, Vzz's sign and axis say little.", "The remaining notes are on the crystal's structure and ground state.", "The ground state's band edges weren't searched for again with spin–orbit coupling, so its gap with that may be too wide."]}, "run_times": {"this_property": ["r²SCAN+rVV10 single point with electric field gradients (32 atoms, 54 k-points): 27 s on 16 vCPUs (AMD EPYC).", "r²SCAN+rVV10 single point (32 atoms, 54 k-points): 41 s on 16 vCPUs (AMD EPYC).", "Together these used 18 vCPU-minutes."]}}